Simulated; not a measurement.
{"formula": "Al11O15N", "space_group": "P1", "property": "surface energy and band edges", "of": {"face": "(0 1 0)", "terminations": ["Al2O2, with 2 O at 0.13 Å beneath it as cut", "Al3O4, with Al2O2 at 1.39 Å and ON at 1.52 Å beneath it as cut"]}, "method": {"name": "r²SCAN on a slab", "program": "dft"}, "notes": ["The cut breaks 18.2 Al–O (1.83 to 1.96 Å) bonds per nm², for the two new faces together.", "The slab's two sides differ, so its energy and stress are their means, and any pair of numbers is in the order of the terminations.", "The slab is bare and stoichiometric. A learned potential (PET-OMat) chose its cut.", "The remaining notes are on the crystal's structure and ground state.", "The gap in r²SCAN is typically 20 to 30% too narrow, by our tests."], "caution": "Some of these results are doubtful; see the notes after them.", "structure": {"cell": {"a": 5.58, "b": 5.642, "c": 7.872, "alpha": 89.85, "beta": 88.84, "gamma": 89.77}, "sites": [["Al", "1a", 0, 0, 0], ["Al", "1a", 0.0009, 0.4875, 0.0002], ["Al", "1a", 0.0145, 0.2455, 0.6168], ["Al", "1a", 0.0311, 0.7396, 0.3555], ["Al", "1a", 0.2668, 0.2421, 0.2382], ["Al", "1a", 0.2721, 0.7498, 0.7372], ["Al", "1a", 0.5007, 0.745, 0.1191], ["Al", "1a", 0.5196, 0.236, 0.8568], ["Al", "1a", 0.5343, 0.002, 0.4844], ["Al", "1a", 0.5328, 0.4884, 0.4743], ["Al", "1a", 0.7596, 0.7499, 0.738], ["O", "1a", 0.0163, 0.9745, 0.7453], ["O", "1a", 0.0171, 0.5157, 0.7461], ["O", "1a", 0.035, 0.4869, 0.2278], ["O", "1a", 0.0365, 0.9951, 0.2283], ["O", "1a", 0.242, 0.7405, 0.978], ["O", "1a", 0.2484, 0.2436, 0.9927], ["O", "1a", 0.2812, 0.2465, 0.4818], ["O", "1a", 0.283, 0.7342, 0.4968], ["O", "1a", 0.497, 0.4889, 0.245], ["O", "1a", 0.4975, 0.9958, 0.2508], ["O", "1a", 0.5161, 0.5079, 0.7297], ["O", "1a", 0.7531, 0.2488, 0.4987], ["O", "1a", 0.7619, 0.7383, 0.4896], ["O", "1a", 0.7754, 0.7425, 0.9853], ["O", "1a", 0.7877, 0.2458, 0.972], ["N", "1a", 0.5149, 0.9737, 0.727]], "relaxed_in": "r²SCAN", "starting_structure": "a calculated one from the Materials Project", "slab": {"atoms": 81, "thickness_A": 16.9, "surface_cell": {"a": 5.58, "b": 7.87, "gamma": 91.2}}}, "values": {"mean_surface_energy_J_per_m2": null, "ionisation_energy_eV": null, "electron_affinity_eV": null}, "ground_state": {"method": "r²SCAN", "program": "dft", "energy_above_hull_meV_per_atom": 53, "magnetic_order": "none"}, "notes_on_the_results": {"notes": ["As cut, the slab has an electric field inside, from a polar cut or from charge that passes between its sides, and it wasn't relaxed. Another termination of this face needn't have one. Such a field tilts a slab's levels, and makes its energy depend on its thickness. So its figures are unreliable, and none is given as a value."], "on_the_method": {"known_error": "None applies, since it gives no value."}}, "run_times": {"this_property": ["The learned potential PET-OMat, first guess at the structure, which DFT may not use (27 atoms): 16 s on 4 vCPUs (AMD EPYC).", "The learned potential PET-OMat, screening and relaxations of candidate slabs, 6 runs (at most 128 atoms): from 1.8 min (1 face) to 9.5 min (16 faces) on 16 vCPUs (AMD EPYC), summing to 22 min.", "r²SCAN single point, 28 runs: from 10 s (27 atoms, 4×4×4 k-mesh) to 5.4 min (135 atoms, 60 k-points, cell with vacuum) on 16 vCPUs, summing to 44 min.", "r²SCAN single point (27 atoms, 900 k-points): 1.8 min on 16 vCPUs (AMD EPYC).", "r²SCAN single point (81 atoms, 16 k-points, cell with vacuum): 4 s on one H100 GPU.", "r²SCAN single point (27 atoms, 144 k-points): 31 s on 4 vCPUs (AMD EPYC 9R45).", "r²SCAN relaxation in a fixed cell, 4 runs (cell with vacuum): from 29 s (81 atoms, 6 k-points, 6 steps) to 2.7 min (135 atoms, 25 k-points, 3 steps) on 16 vCPUs (AMD EPYC), summing to 5.7 min.", "r²SCAN single point with band energies (135 atoms, 12 k-points, bands at 22 k-points, cell with vacuum): 2.0 min on 16 vCPUs (AMD EPYC).", "r²SCAN single point with band energies, 2 runs (27 atoms, bands at 1 k-point): 14 s (24 k-points) and 22 s (36 k-points) on 4 vCPUs (AMD EPYC).", "HSE06 single point with band energies (27 atoms, 24 k-points, bands at 1 k-point): 14 s on 16 vCPUs (AMD EPYC).", "HSE06 single point, 2 runs (81 atoms, cell with vacuum): 79 s (6 k-points) and 1.9 min (9 k-points) on 16 vCPUs (AMD EPYC).", "r²SCAN relaxation in a fixed cell (81 atoms, 9 k-points, cell with vacuum, 12 steps): 7 s on one H100 GPU.", "Together these used 21 vCPU-hours and 11 s of an H100.", "These runs were for 6 cuts of its faces together."]}}